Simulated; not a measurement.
{"formula": "CoP3", "space_group": "Im-3", "property": "point defect", "of": {"defect": "Ge on P's site"}, "method": {"name": "r²SCAN supercell at one k-point, searched from several starting structures in PBEsol, corrected for its size, and set against HSE06's band edges", "program": "VASP 6.6.1, with our DFT code for the band edges and the permittivity, and pydefect 0.10.1 for the correction", "known_error": "Twenty-four acceptors' levels were 0.26 eV from measured ones on average, and mostly too deep; formation energies were 0.5 eV off for Schottky and Frenkel pairs, nearly all in halides, and a like calculation of neutral oxygen vacancies was 0.8 eV off; those tests had no host whose gap r²SCAN closes."}, "notes": ["This method can miss carriers that trap themselves on low-spin Co in its oxides, so it may miss one on Co here, and a shallow level may in truth be deep."], "caution": "Some of these results are doubtful; see the notes after them.", "structure": {"cell": {"a": 7.69}, "sites": [["Co", "8c", 0.25, 0.25, 0.25], ["P", "24g", 0, 0.1455, 0.3478]], "relaxed_in": "r²SCAN", "starting_structure": "a measured one from the Crystallography Open Database"}, "values": {"host_band_gap_eV": 0.19, "stable_charges": [0, -1], "transition_levels": [{"charges": "0/-1", "above_valence_band_eV": 0.01, "below_conduction_band_eV": 0.18, "kind": "shallow acceptor"}], "formation_energy_with_fermi_level_at_valence_band_top_eV": {"0": 0.07, "-1": 0.08}, "formation_energy_with_fermi_level_in_mid_gap_eV": -0.02, "growth_for_these_energies": {"favours_the_defect": "most", "chemical_potentials_from_elements_at_0_K_eV": {"Ge": 0.0, "P": -0.49}, "in_equilibrium_with": ["elemental Ge", "solid CoP₂ from the Materials Project"]}}, "ground_state": {"method": "r²SCAN", "program": "our DFT code", "energy_above_hull_meV_per_atom": 0, "magnetic_order": "none"}, "notes_on_the_results": {"notes": ["Charges from +1 to −1 were calculated, in a supercell of 64 atoms whose images lie 10.9 Å apart. There, at one mean-value k-point, away from Γ, VASP relaxed eight defect structures with PBEsol, and then, with r²SCAN, the best at each charge that the defect held. A relaxation stops, often at its first step in the second functional, once it is predicted to gain under 4 meV more in the first or 8 meV in the second, and that gain is counted. One that runs out of steps may have up to 50 meV left. The size correction (after Kumagai and Oba) uses a static permittivity of 16.8, from our DFT code's perturbation theory with r²SCAN. That functional gives this crystal next to no gap, so the permittivity is a rough one, from a coarse k-mesh that avoids the points of high symmetry, and with the response to a field in HSE06.", "Aligned by the mean electrostatic potential, HSE06's valence-band top lies 0.15 eV below r²SCAN's, and its conduction-band bottom 0.14 eV above r²SCAN's, whose bands overlap by 0.10 eV with the supercell's settings. Since its bands meet or nearly do, r²SCAN's edges needn't be the same states as HSE06's, so whatever rests on them is rough. Unless it is said below, a deep level stays put while those edges move, so its depth changes by that edge's shift.", "The level (0/−1) is shallow: no deeper state of its hole was found by a search that began in PBEsol, and a hydrogen-like model with a calculated band mass of 0.16 free-electron masses binds it by under 0.01 eV.", "At a charge of −1, it has 2 Co at 2.29 Å and 2 P at 2.32 to 2.42 Å, where P had 2 Co at 2.22 Å and 2 P at 2.24 to 2.34 Å.", "With the Fermi level less than 0.12 eV below the conduction-band bottom its energy is below zero, so it would form until it had pushed the Fermi level back.", "With so narrow a gap in r²SCAN the bands are far from parabolic, so the band mass is rough, and so is a shallow level's depth. Only the nearest neighbours are listed, so longer bonds may be left out. HSE06 may make the gap of a non-magnetic compound of Co far too wide, as it does pyrite's by over 1 eV, so levels may lie nearer one edge or both than is given. The edges' error also passes into the formation energies of charged states, and of those with a shallow or localised carrier.", "The remaining notes are on the crystal's structure and ground state.", "The ground state's bands, in r²SCAN, touch or overlap only slightly, and that functional can close a real gap."]}, "run_times": {"this_property": ["Our DFT code, r²SCAN single point (16 atoms, 4×4×4 k-mesh): 7 s on 4 vCPUs (AMD EPYC).", "Our DFT code, HSE06 single point with band energies, 2 runs (16 atoms, 4×4×4 k-mesh): 35 s (bands at 1 k-point) and 47 s (bands at 2 k-points) on 16 vCPUs (AMD EPYC).", "Our DFT code, r²SCAN single point with band energies (16 atoms, 5×5×5 k-mesh, bands at 4 k-points): 6 s on 4 vCPUs (AMD EPYC).", "Our DFT code, r²SCAN DFPT permittivity and Born charges with their ground state (16 atoms, 32 k-points): 5.9 min on 4 vCPUs (AMD EPYC).", "Our DFT code, HSE06 DFPT permittivity and Born charges with their ground state (16 atoms, 32 k-points): 19 min on 16 vCPUs (AMD EPYC).", "Our DFT code, r²SCAN DFPT Γ-point phonons with their ground state (16 atoms, 32 k-points): 17 min on 16 vCPUs (AMD EPYC).", "pydefect, finite-size charge corrections, 7 runs: 2 to 3 s each on 4 vCPUs, summing to 19 s.", "Its runs, timed or not, include those on the perfect crystal, and any on an element, but not those behind its hull of competing phases."]}}